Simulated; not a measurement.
{"formula": "LaYAs2", "space_group": "R-3m", "property": "Bader charges", "method": {"name": "r²SCAN+rVV10, with Bader's analysis of the density", "program": "our DFT code", "known_error": "In our tests on over 100 crystals, our DFT code's and VASP's mean charges of an element differed by 0.01 e in the median, and by about 0.3 e at most, in perchlorates, where our DFT code's match a calculation with all the electrons."}, "notes": ["A Bader charge is not an oxidation state: in a salt it's usually smaller, and in an alloy it also counts how the atoms share the space.", "Our own script averages the atoms' charges, and gives any maximum of the density on a bond between two like atoms of a non-metal or metalloid to those atoms.", "Electrons between the atoms, as in an electride, count as an atom's unless the density has a maximum there."], "structure": {"cell": {"a": 4.238, "c": 20.741}, "sites": [["La", "3a", 0, 0, 0], ["Y", "3b", 0, 0, 0.5], ["As", "6c", 0, 0, 0.2456]], "relaxed_in": "r²SCAN+rVV10", "starting_structure": "a calculated one from the Alexandria database"}, "values": {"mean_charges_e": {"La": 1.66, "Y": 1.83, "As": -1.75}, "mean_basin_volumes_Å3": {"La": 22.4, "Y": 16.0, "As": 34.6}}, "ground_state": {"method": "r²SCAN+rVV10", "program": "our DFT code", "energy_above_hull_meV_per_atom": 12, "magnetic_order": "none"}, "run_times": {"this_property": ["Our DFT code, r²SCAN+rVV10 single point with Bader charges (4 atoms, 2,048 k-points): 22 s on 4 vCPUs (AMD EPYC)."]}}